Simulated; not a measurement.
{"formula": "Rh2TiAl", "space_group": "I4/mmm", "property": "surface energy and work function", "of": {"face": "(0 0 1)", "termination": "half a plane of Rh, with TiAl at 1.64 Å beneath it as cut"}, "method": {"name": "r²SCAN on a slab", "program": "dft", "known_error": "In our r²SCAN tests, work functions were 0.2 eV too low on average and up to 0.7 (37 faces of 16 crystals), and five elements' mean surface energies within 21% of measurement; compounds' are untested."}, "notes": ["The surface stress is rough: in our test on one face of a metal, it went from 0.8 to 1.9 N/m with the mesh and the thickness.", "The cut leaves half of one plane on each side, and a face that ends in a whole plane can have very different values.", "The cut breaks 23.4 Rh–Al (2.64 Å), 23.4 Rh–Ti (2.64 Å) and 11.7 Rh–Rh (2.92 Å) bonds per nm², for the two new faces together.", "The slab is bare and stoichiometric. A learned potential (PET-OMat) chose its cut and starting positions, from which r²SCAN relaxed it. A reconstruction may have been missed, and no other thickness was tried."], "structure": {"cell": {"a": 4.134, "c": 6.566}, "sites": [["Rh", "4d", 0, 0.5, 0.25], ["Ti", "2a", 0, 0, 0], ["Al", "2b", 0, 0, 0.5]], "relaxed_in": "r²SCAN", "starting_structure": "a calculated one from the Open Quantum Materials Database", "slab": {"atoms": 40, "thickness_A": 16.4, "surface_cell": {"a": 5.85, "b": 5.85, "gamma": 90.0}}}, "values": {"surface_energy_J_per_m2": 2.64, "work_function_eV": 4.39, "tensile_surface_stress_averaged_over_directions_N_per_m": 1.5, "outer_atoms_move_out_from_slab_middle_A": {"Rh": -0.23}}, "ground_state": {"method": "r²SCAN", "program": "dft", "energy_above_hull_meV_per_atom": 0, "magnetic_order": "none"}, "notes_on_the_results": {"notes": ["Another cut of this face gives 2.67 J/m², as the mean of its two sides.", "Another cut of this face gives 2.63 J/m²."]}, "run_times": {"this_property": ["The learned potential PET-OMat, first guess at the structure, which DFT may not use (4 atoms): 7 s on 4 vCPUs (Intel Xeon).", "The learned potential PET-OMat, screening and relaxations of candidate slabs, 3 runs (at most 112 atoms): from 23 s (1 face) to 97 s (14 faces) on 16 vCPUs, summing to 2.6 min.", "r²SCAN relaxation in a fixed cell (28 atoms, 63 k-points, cell with vacuum, 5 steps): 35 s on 16 vCPUs (AMD EPYC).", "r²SCAN single point, 2 runs: 19 s (4 atoms, 3,900 k-points) and 87 s (28 atoms, 130 k-points, cell with vacuum) on 4 vCPUs (AMD EPYC 9R45).", "r²SCAN relaxation in a fixed cell, 6 runs (cell with vacuum): from 13 s (20 atoms, 81 k-points, 5 steps) to 2.0 min (32 atoms, 45 k-points, 6 steps) on 16 vCPUs, summing to 5.1 min.", "r²SCAN single point, 8 runs: from 16 s (8 atoms, 2,000 k-points) to 2.7 min (40 atoms, 100 k-points, cell with vacuum) on 16 vCPUs, summing to 8.8 min.", "r²SCAN single point, 2 runs (4 atoms): 47 s (3,920 k-points) and 64 s (3,724 k-points) on 4 vCPUs (Intel Xeon).", "Together these used 4.8 vCPU-hours.", "These runs were for 7 cuts of its faces together."]}}